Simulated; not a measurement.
{"formula": "CaGeBi", "space_group": "Cmcm", "property": "Bader charges", "method": {"name": "r²SCAN+rVV10, with Bader's analysis of the density", "program": "our DFT code", "known_error": "In our tests on over 100 crystals, our DFT code's and VASP's mean charges of an element differed by 0.01 e in the median, and by about 0.3 e at most, in perchlorates, where our DFT code's match a calculation with all the electrons."}, "notes": ["A Bader charge is not an oxidation state: in a salt it's usually smaller, and in an alloy it also counts how the atoms share the space.", "Our own script averages the atoms' charges, and gives any maximum of the density on a bond between two like atoms of a non-metal or metalloid to those atoms.", "Electrons between the atoms, as in an electride, count as an atom's unless the density has a maximum there.", "The values leave out spin–orbit coupling."], "values": {"mean_charges_e": {"Ca": 1.38, "Ge": -0.98, "Bi": -0.4}, "mean_basin_volumes_Å3": {"Ca": 15.2, "Ge": 29.4, "Bi": 36.0}}, "structure": {"cell": {"a": 4.363, "b": 18.055, "c": 4.099}, "sites": [["Ca", "4c", 0, 0.092, 0.25], ["Ge", "4c", 0, 0.4568, 0.25], ["Bi", "4c", 0, 0.2856, 0.25]], "relaxed_in": "r²SCAN+rVV10", "starting_structure": "a calculated one from the Alexandria database"}, "ground_state": {"method": "r²SCAN+rVV10", "program": "our DFT code", "energy_above_hull_meV_per_atom": 136, "magnetic_order": "none"}, "run_times": {"this_property": ["Our DFT code, r²SCAN+rVV10 single point with Bader charges (6 atoms, 540 k-points): 19 s on 4 vCPUs (Intel Xeon)."]}}